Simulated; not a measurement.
{"formula": "Ag2CdSnSe4", "space_group": "I-42m", "property": "infrared spectrum", "method": {"name": "r²SCAN+rVV10, from the harmonic vibrations at Γ and the Born charges, with the response to a field in r²SCAN", "program": "dft", "known_error": "In our tests of r²SCAN on 200 measured infrared and Raman lines of 41 crystals, half of the frequencies were within 1.6% and nine in ten within 7%, soft ones worst, but no intensity was compared with a measurement."}, "notes": ["By symmetry, the optical modes are 2A1 + 2B1, seen in Raman spectra alone; 4B2 + 6E, seen in both Raman and infrared spectra; and A2, seen in neither.", "The lines are at their harmonic, transverse frequencies. Stability away from Γ wasn't calculated. Only some are described one by one, mostly the strongest. Intensities are areas, averaged over directions and for a mole of the formula as it's written. A relative one has the largest as 100. Brackets give the direction of the field that is absorbed. Only the main shares of the kinetic energy are given. A line with no motion named may still stretch bonds.", "The remaining notes are on the crystal's structure and ground state.", "The ground state's two gaps alone don't show whether spin–orbit coupling has inverted the bands.", "r²SCAN+rVV10 puts Cu's and Ag's filled d levels too high, so such a compound's gap is typically 0.6 to 1.1 eV too narrow, and can close."], "caution": "Some of these results are doubtful; see the notes after them.", "values": {"infrared_active_lines": 10, "strongest_line_cm-1": null}, "structure": {"cell": {"a": 5.971, "c": 12.358}, "sites": [["Ag", "4d", 0, 0.5, 0.25], ["Cd", "2a", 0, 0, 0], ["Sn", "2b", 0, 0, 0.5], ["Se", "8i", 0.2422, 0.2422, 0.3759]], "relaxed_in": "r²SCAN+rVV10", "starting_structure": "a calculated one from the Open Quantum Materials Database"}, "ground_state": {"method": "r²SCAN+rVV10", "program": "dft", "energy_above_hull_meV_per_atom": 14, "magnetic_order": "none"}, "notes_on_the_results": {"notes": ["In r²SCAN+rVV10 the least direct gap is only 0.14 eV, which is too small for us to rely on the response to a field. The response to a field didn't converge with the k-points. The DFT code puts the error of ε∞ at 8.4. So the spectrum's numbers are only as calculated, and none but the number of lines counts as a value.", "Of the other modes, the infrared spectrum allows those at 52 and 55 cm⁻¹, and forbids those at 28, 149, 165, 181 and 189 cm⁻¹.", "The Born charges, as means over directions and each element's atoms, are 1.32 for Ag, 2.37 for Cd, 2.92 for Sn and −1.98 for Se.", "The highest longitudinal wave lies at 241 cm⁻¹.", "Spin–orbit coupling may invert the bands, and these values, which leave it out, could then be far off.", "The remaining notes are on the crystal's structure and ground state.", "Learned potentials relaxed some other structures of this formula and put them higher, and DFT didn't calculate them, so one may still be lower."]}, "run_times": {"this_property": ["r²SCAN+rVV10 finite-difference Γ-point phonons with their ground state (8 atoms, 200 k-points): 3.7 min on 16 vCPUs (Intel Xeon).", "r²SCAN DFPT permittivity and Born charges with their ground state (8 atoms, 200 k-points, 640-point k-mesh for the field's response in a reduced basis): 5.5 min on 16 vCPUs (AMD EPYC).", "r²SCAN DFPT permittivity and Born charges with their ground state (8 atoms, 800 k-points, 1,920-point k-mesh for the field's response in a reduced basis): 9.7 min on 32 vCPUs (AMD EPYC).", "Together these used 7.7 vCPU-hours."]}}